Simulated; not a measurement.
{"formula": "LuB2C", "space_group": "Pbam", "property": "orbital make-up of the electronic states", "method": {"name": "r²SCAN, with Löwdin's projections of the states", "program": "our DFT code", "known_error": "In our tests on 61 crystals, our DFT code and VASP agreed within 0.05 eV on a centre and 1 point on a share nine times in ten, but another choice of orbitals often changes a share by 10 to 60% of itself, and typically moves a centre by 0.1 eV, or by 0.3 for an early metal's d and 0.7 for a metal's p."}, "notes": ["Our DFT code projects the states on free atoms' orbitals, made orthogonal by Löwdin's method, and our own script averages over energy, so counts and shares are approximate.", "A shell's centre is the mean energy of the middle 80% of its filled states, over all its element's atoms, and its marks are the means around their 10% and 90% points. Its count includes its share of the bonds, so a formally empty shell has one too.", "Energies are from the Fermi level, and states are counted down to −12 eV, or −17 for Lu 5d, B 2p and C 2p. A shell may have gaps between its marks, so its centre is a mean and needn't be a level. Weight in a distant band can pull a mark far out, and the centre too.", "Densities of states are of both spins, and are converged to about 5%, except beside narrow peaks and in dips. Those at the Fermi level are averaged over about 0.1 eV, so beside a steep edge they take in its tail.", "The rest of the states lies in shells that aren't named, such as most elements' outer s, or in no orbital, as between the atoms. Most metals' empty p shells aren't projected on, so their neighbours' counts and shares take in part of that weight.", "The d shell of Lu is wide enough to take in part of the neighbours' states, so its weight in the filled states and at the Fermi level can be too high.", "r²SCAN puts Lu's filled 4f levels too high, so their centre is too shallow.", "These states are calculated without spin–orbit coupling, which would split Lu 4f."], "structure": {"cell": {"a": 6.664, "b": 6.769, "c": 3.576}, "sites": [["Lu", "4g", 0.1889, 0.193, 0], ["B", "4h", 0.0963, 0.9071, 0.5], ["B", "4h", 0.1531, 0.4674, 0.5], ["C", "4h", 0.041, 0.6782, 0.5]], "relaxed_in": "r²SCAN", "starting_structure": "a calculated one from the Materials Project"}, "values": {"filled_shells": {"Lu 5d": {"electrons_per_atom": 2.0, "centre_eV": -4.58, "lower_mark_eV": null, "upper_mark_eV": -0.7}, "Lu 4f": {"electrons_per_atom": 14.0, "centre_eV": -4.72, "lower_mark_eV": -4.9, "upper_mark_eV": -4.6}, "B 2p": {"electrons_per_atom": 2.4, "centre_eV": -5.39, "lower_mark_eV": null, "upper_mark_eV": -1.6}, "C 2p": {"electrons_per_atom": 3.3, "centre_eV": -5.39, "lower_mark_eV": -10.0, "upper_mark_eV": -1.9}}, "states_at_the_fermi_level_per_eV_per_atom": 0.18, "mean_states_per_eV_per_atom_in_ranges_from_the_fermi_level": {"−1.5 to 0 eV": 0.18, "−0.3 to 0 eV": 0.17, "0 to 0.3 eV": 0.17, "0 to 1.5 eV": 0.17}, "shares_at_the_fermi_level_percent": {"Lu 5d": 50, "B 2p": 32, "C 2p": 10, "Lu 4f": 1, "the rest": 6}, "states_at_the_fermi_level_per_eV_per_atom_of_its_element": {"Lu 5d": 0.36, "Lu 4f": 0.006, "B 2p": 0.12, "C 2p": 0.075}}, "ground_state": {"method": "r²SCAN", "program": "our DFT code", "energy_above_hull_meV_per_atom": 0, "magnetic_order": "none"}, "notes_on_the_results": {"notes": ["Part of Lu 5d lies far down, among the s bands, which pull its lower mark down to −12.2 eV, so that isn't given as a value.", "Part of B 2p lies far down, among the s bands, which pull its lower mark down to −11.9 eV, so that isn't given as a value.", "Within 1.5 eV of the Fermi level the density of states, per eV and atom and averaged over about 0.1 eV, is highest (0.25) at −1.25 eV. Within 1.5 eV of the Fermi level it is lowest (0.13) at −0.70 eV."]}, "run_times": {"this_property": ["Our DFT code, r²SCAN single point with density of states (16 atoms, 360 k-points, 1,800-point k-mesh for the density of states): 26 s on 16 vCPUs (AMD EPYC)."]}}